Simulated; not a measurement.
{"what": "The passage of one Sc atom through graphene with a six-atom hole (one ring) whose 6 rim atoms are replaced by N.", "series": ["Metals through graphene with a six-atom hole (one ring) whose 6 rim atoms are replaced by N (the metal changes)", "Sc through openings in graphene (the opening changes)"], "method": "Plane-wave PAW DFT in our DFT code, with a smooth cutoff about 510 eV, Gaussian smearing of 0.05 eV, a dipole correction and a search for lower electronic states at each minimum and top. Structures, and every value that names no other method, are from r²SCAN+rVV10 on a shifted 2×2 k-mesh, at its own lattice constant. The values of HSE06+rVV10, rev-vdW-DF2, RPBE are single points at those structures, and not their own minima or saddles. HSE06's rVV10 has our DFT code's own fitted damping. RPBE has no dispersion. Each value under energies includes the change that r²SCAN+rVV10 gave on a shifted 4×4 k-mesh. The periodic cell is neutral, with one guest, and the sheet free-standing, with no substrate, metal film or field. Energies are static, with no zero-point or thermal terms, and with collinear spin and no spin–orbit coupling.", "search": "The learned potential PET-MAD-S 1.6 proposed the structures: it dropped the atom on up to ten spots of each face (or of one, where they're alike) and put it at 16 random places in the sheet, all within 3.4 Å of the defect's middle. The minima and tops given here were then relaxed in r²SCAN+rVV10, with every atom free and the cell fixed, the tops by a climbing elastic band. The atom was also dropped into the widest channel in r²SCAN+rVV10 itself. The path is the lowest over all those hops, which may be joined through copies by symmetry. Hops that looked far lower than the highest weren't climbed. No path was tried on which the atom stays behind in place of one of the sheet's, so a lower route may exist. The landings and the path were chosen on the coarser k-mesh. In choosing the deepest minimum, two more within 0.15 eV of the lowest were also compared on the finer one.", "lab_check": "The barriers are unchecked, as we found no measured one for a metal's passage through a known opening. Against related measurements, mostly on supported sheets or bulk crystals, r²SCAN+rVV10 missed two of our marks. Taking a top under the free atom's energy plus 0.3 eV as passable, it gave 4 of 5 reported outcomes (3 of them inferred with DFT's help), but not the only one that was blocked, Au at bilayer silica. For K on graphene it gave a binding 46% (0.46 eV) stronger, and a height just over 7% lower, than those on graphite, against marks of 25% and 7%. It met our marks on 6 bond lengths in graphene's holes (1.2% off on average; 4 are EXAFS fits of N-doped carbon powders) and on adatoms' sites and magnetism (5 of 6 right, but not Co's site).", "known_errors": "The search can miss a lower path or minimum. A second one, with other random starts and twice the effort, moved 5 of 58 random cases' barriers by over 0.1 eV: one down by 0.4 eV (53%), and four up by 8 to 14%. Another learned potential led DFT to a barrier over 0.1 eV lower in 2 of 27 (by 4 to 5%), and to such a deeper minimum in 1 of 28 (by 7% of its binding). Cells about twice as large moved 10 barriers by 0.05 eV on average (1.5% of their mean, but 45% of the smallest), and their binding energies by up to 7%, though the cases that depend most on the k-mesh weren't among them. In 4 cases VASP, on the same structures, differed by up to 0.02 eV in the barrier (at most 8%) and up to 0.13 eV in the binding energy (29% of that one).", "definitions": "A minimum counts if the guest has pulled none of the sheet's atoms from its place and lies within 4.2 Å of the defect's axis, or else only where no other was found. A landing is the lowest such one that an atom dropped from that side relaxed into, which can lie within the sheet, or at which the proposed paths stopped at over 0.5 Å from the middle on that side, if the way from there has the same top. A barrier is the path's top over that landing, so it leaves out the energy to get away again afterwards. The binding energy is the free atom's and the empty sheet's, less that of the deepest minimum that counts, which needn't lie on the path. A height is over the sheet's middle plane, as that lies about the atom. The solid metal is hcp Sc.", "empty_sheet": {"cell": "C60N6", "unstrained_lattice_constant_A": 2.455, "faces_are_alike": true, "widest_straight_channel_radius_to_the_nuclei_A": 2.84, "buckling_A": 0.01, "cell_moment_muB": {"r²SCAN+rVV10": 0.0, "HSE06+rVV10": 0.0, "rev-vdW-DF2": 0.0, "RPBE": 0.0}, "work_function_of_the_upper_face_eV": 4.77, "about": "This is the lowest form that was found from starts near the plain cut. One whose atoms have hopped to other sites could be lower.", "largest_move_as_the_opening_relaxed_A": 0.07}, "free_atom_moment_muB": {"r²SCAN+rVV10": 1.0, "HSE06+rVV10": 1.0, "rev-vdW-DF2": 1.0, "RPBE": 1.0}, "outcome": "From above the atom relaxes as far as it does from below, so no barrier was found on the way in. What holds it back is the depth of its minimum. In r²SCAN+rVV10 the opening holds the atom 5.9 eV more tightly than the perfect sheet does, so getting away costs more than passing.", "energies": {"barrier_from_above_eV": {"r²SCAN+rVV10": 0.0}, "binding_energy_eV": {"r²SCAN+rVV10": 7.46, "HSE06+rVV10": 6.81, "rev-vdW-DF2": 7.38, "RPBE": 6.72}, "deepest_minimum_over_the_solid_metal_eV": {"r²SCAN+rVV10": -3.26}, "deepest_minimum_over_an_adatom_on_the_perfect_sheet_eV": {"r²SCAN+rVV10": -5.9, "HSE06+rVV10": -5.61, "rev-vdW-DF2": -5.83, "RPBE": -5.86}}, "agreement": {"binding_energy": "The 4 functionals span 0.74 eV (10% of r²SCAN+rVV10's value), and agree on the sign."}, "landing_from_above": {"height_A": 0.0, "nearest_neighbours_A": {"N": [2.16, 2.28]}, "guest_hirshfeld_moment_muB": 0.39, "guest_bader_charge_e": 1.87, "largest_move_of_a_sheet_atom_A": 0.09, "cell_moment_muB": {"r²SCAN+rVV10": 0.97, "HSE06+rVV10": 1.0, "rev-vdW-DF2": 0.71, "RPBE": 0.79}, "about_the_moments": "On the finer k-mesh r²SCAN+rVV10 gives the cell 0.76 μB, so these moments, and the splitting of any levels, come partly from the coarser one.", "work_function_of_the_upper_face_eV": 3.95}, "structures": {"about": "Cartesian positions in Å, from r²SCAN+rVV10, of the guest and of 24 of the sheet's atoms about its way.", "cell": [[14.728, 0.0, 0.0], [-7.364, 12.755, 0.0], [0.0, 0.0, 14.0]], "empty": ["C -1.16 3.50 0.00", "N 0.00 2.84 0.00", "C -1.22 4.94 0.00", "C 2.45 -2.76 0.00", "N 2.46 -1.42 0.00", "N 2.46 1.42 -0.01", "C 3.62 0.74 -0.01", "C 1.16 3.50 -0.01", "C 2.45 2.76 -0.01", "C 1.22 4.94 0.00", "C 3.62 -0.74 -0.01", "C 3.67 3.53 -0.01", "C -4.89 -1.41 0.00", "C -4.89 1.41 0.00", "C -3.62 0.74 0.01", "C -2.45 -2.76 0.01", "C -1.16 -3.50 0.01", "C -3.62 -0.74 0.01", "N -2.46 -1.42 0.01", "N -2.46 1.42 0.00", "C -3.66 3.53 0.00", "C -2.45 2.76 0.00", "N 0.00 -2.84 0.00", "C 1.16 -3.50 0.00"], "landing_from_above": ["Sc -0.24 0.61 0.00", "C -1.21 3.51 0.00", "N -0.02 2.76 0.00", "C -1.22 4.93 0.00", "C 2.44 -2.76 0.00", "N 2.43 -1.41 0.00", "N 2.39 1.40 0.00", "C 3.58 0.73 0.00", "C 1.18 3.49 0.00", "C 2.42 2.78 0.00", "C 1.22 4.92 0.00", "C 3.61 -0.73 0.00", "C 3.65 3.52 0.00", "C -4.88 -1.40 0.00", "C -4.86 1.40 0.00", "C -3.59 0.72 0.00", "C -2.43 -2.75 0.00", "C -1.17 -3.50 0.00", "C -3.61 -0.72 0.00", "N -2.41 -1.39 0.00", "N -2.37 1.40 0.00", "C -3.66 3.53 0.00", "C -2.43 2.80 0.00", "N 0.00 -2.82 0.00", "C 1.17 -3.50 0.00"]}, "run_times": ["relaxation with r²SCAN+rVV10 in our DFT code (2 atoms): 4 s on 8 vCPUs (AMD EPYC).", "starting structures, relaxed by the learned potential PET-MAD-S 1.6 (66 atoms): 56 s on 4 vCPUs (AMD EPYC).", "r²SCAN+rVV10 relaxations in our DFT code, with searches for lower electronic states, 8 runs (66 to 67 atoms): 69 to 1,086 s each on 16 vCPUs (AMD EPYC, AMD EPYC 9755, Intel Xeon).", "a search for resting places and paths, by the learned potential PET-MAD-S 1.6 (67 atoms): 100 s on 8 vCPUs (Intel Xeon).", "single points in our DFT code, with searches for lower electronic states, by r²SCAN+rVV10, rev-vdW-DF2, RPBE, 5 runs (1 to 67 atoms): 82 to 1,966 s each on 16 vCPUs (AMD EPYC, AMD EPYC 9755, Intel Xeon).", "HSE06+rVV10 single point in our DFT code, started from r²SCAN+rVV10's, with searches for lower electronic states (67 atoms): 59 s on one H100.", "HSE06+rVV10 single point in our DFT code, started from r²SCAN+rVV10's, with searches for lower electronic states, 2 runs (1 to 66 atoms): 18 to 32 s each on one H200.", "r²SCAN+rVV10 relaxation of the solid metal in our DFT code (2 atoms): 41 s on 8 vCPUs (Intel Xeon)."]}